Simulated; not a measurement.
{"formula": "Mn3CrO6", "space_group": "R-3", "property": "surface energy and band edges", "of": {"face": "(1 0 -1 1)", "terminations": ["O, with Mn at 0.27 Å and O at 0.43 Å beneath it as cut", "O, with Mn at 0.26 Å and O at 0.66 Å beneath it as cut"]}, "method": {"name": "r²SCAN+U (U = 1.7 eV on Mn and 1 eV on Cr) on a slab", "program": "dft"}, "notes": ["The cut breaks 17.2 Mn–O (1.92 to 2.32 Å) and 2.9 Cr–O (1.96 Å) bonds per nm², for the two new faces together.", "The slab's two sides differ, so its energy and stress are their means, and any pair of numbers is in the order of the terminations.", "With a U, the d or f electrons at a face may have several states, and no other was sought.", "The slab is bare and stoichiometric. A learned potential (PET-OMat) chose its cut.", "The remaining notes are on the crystal's structure and ground state.", "In our tests on oxides, the gap in r²SCAN with a U missed measured ones by 0.5 eV on average, and was about as often too wide as too narrow.", "r²SCAN+U can choose the wrong magnetic order, or give one to a crystal that really has none."], "caution": "Some of these results are doubtful; see the notes after them.", "structure": {"cell": {"a": 8.611, "c": 9.589}, "sites": [["Mn", "18f", 0.0376, 0.2796, 0.2011], ["Cr", "3a", 0, 0, 0], ["Cr", "3b", 0, 0, 0.5], ["O", "18f", 0.0028, 0.1983, 0.3929], ["O", "18f", 0.0035, 0.1804, 0.873]], "relaxed_in": "r²SCAN+U (U = 1.7 eV on Mn and 1 eV on Cr)", "starting_structure": "a calculated one from the Open Quantum Materials Database", "slab": {"atoms": 60, "thickness_A": 17.7, "surface_cell": {"a": 5.91, "b": 5.91, "gamma": 93.5}}}, "values": {"mean_surface_energy_J_per_m2": null, "ionisation_energy_eV": null, "electron_affinity_eV": null}, "ground_state": {"method": "r²SCAN+U", "program": "dft", "energy_above_hull_meV_per_atom": 67, "magnetic_order": "ferromagnetic"}, "notes_on_the_results": {"notes": ["As cut, the slab has an electric field inside, from a polar cut or from charge that passes between its sides, and it wasn't relaxed. Another termination of this face needn't have one. Such a field tilts a slab's levels, and makes its energy depend on its thickness. So its figures are unreliable, and none is given as a value.", "The remaining notes are on the crystal's structure and ground state.", "The crystal lies 67 meV per atom above another structure of this formula, one from our own calculations in space group Ia-3."], "on_the_method": {"known_error": "None applies, since it gives no value."}}, "run_times": {"this_property": ["The learned potential PET-OMat, first guess at the structure, which DFT may not use (20 atoms): 11 s on 4 vCPUs (AMD EPYC).", "The learned potential PET-OMat, screening and relaxations of candidate slabs, 5 runs: from 66 s (at most 96 atoms, 1 face) to 6.6 min (at most 200 atoms, 5 faces) on 16 vCPUs, summing to 16 min.", "r²SCAN+U single point, 22 runs (spin-polarised): from 18 s (20 atoms, 160 k-points) to 34 min (100 atoms, 70 k-points, cell with vacuum) on 16 vCPUs, summing to 2.3 h.", "r²SCAN+U single point, 2 runs (120 atoms, 50 k-points, spin-polarised, cell with vacuum): 32 to 39 min each on 32 vCPUs (Intel Xeon).", "r²SCAN+U relaxation in a fixed cell, 10 runs (spin-polarised): from 49 s (20 atoms, 195 k-points, 5 steps) to 11 min (20 atoms, 1,200 k-points, 6 steps) on 16 vCPUs, summing to 53 min.", "r²SCAN+U relaxation in a fixed cell (120 atoms, 21 k-points, spin-polarised, cell with vacuum, 7 steps): 9.5 min on 32 vCPUs (Intel Xeon).", "HSE06 single point with band energies (20 atoms, 54 k-points, bands at 4 k-points, spin-polarised): 89 s on 16 vCPUs (Intel Xeon).", "r²SCAN+U single point with band energies (20 atoms, 54 k-points, bands at 1 k-point, spin-polarised): 22 s on 4 vCPUs (Intel Xeon).", "r²SCAN+U single point with band energies, 3 runs (spin-polarised): from 8 s (20 atoms, 108 k-points, bands at 1 k-point) to 19 min (100 atoms, 20 k-points, bands at 29 k-points, cell with vacuum) on 16 vCPUs, summing to 32 min.", "HSE06 single point, with its SCF unconverged (80 atoms, 8 k-points, spin-polarised, cell with vacuum): 16 min on 32 vCPUs (AMD EPYC).", "HSE06 single point, unfinished (80 atoms, 8 k-points, spin-polarised, cell with vacuum): 5.0 h on 32 vCPUs (AMD EPYC).", "HSE06 single point, 2 runs (60 atoms, 6 k-points, spin-polarised, cell with vacuum): 63 min to 8.1 h each on 16 vCPUs (Intel Xeon).", "Together these used 422 vCPU-hours.", "These runs were for 5 cuts of its faces together."]}}